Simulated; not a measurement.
{"material": "Sr(111) on C(001) (diamond structure)", "family": "metal films on covalent crystals", "design": {"metal": "Sr(111)", "substrate": "diamond(001)"}, "interface": "Sr(111) on C(001) (diamond structure)", "metal_structure": "fcc", "model": "A clean film on a clean face, at 0 K. It is strained to a common cell with at least six of its atoms to a layer, and never to a smaller one or a multiple of that, even where the two lattices match, so it usually meets the face at many different sites. The work of adhesion is the work to part them, or twice the metal's surface energy if that is less. The contact angle follows from it by the Young–Dupré equation.", "method": "r²SCAN+rVV10 with PAW at 450 eV, in the DFT code. The learned potential PET-MAD searched for the face's reconstruction and the film's placing, and DFT relaxed the lowest that it found, with the ceramic's lower half held and the film's outer layers rigid. There is no dipole correction. Each material's crystal and surface energy, and an insulator's band edges, were calculated once beforehand, and aren't among this design's timed runs.", "check_against_measurements": {"summary": "This method failed its check. The work of adhesion was compared with published wetting, mostly read at second hand. Nearly all is of liquid drops, whose works were divided by 0.78, the median ratio of the liquids' measured tensions to the calculated surface energies. On 27 pairs, changes were 0.65 J/m² off, where 0.45 was allowed and predicting none gives 0.61, and the values were 0.7 J/m² too high on average, perhaps because the measured faces were oxidised. Changes of metal on one crystal were 0.44 off, against 0.70, and changes of crystal 0.92, against 0.36. The angle was not scored, and the height and the barrier are unchecked. Only six of the listed crystals were compared, and no film of Sb, Bi or a compound.", "properties": {}}, "caution": "Some of these results are doubtful; see the notes after them.", "work_of_adhesion_J_per_m2": 0.86, "work_to_part_J_per_m2": 2.27, "work_to_part_before_sides_relax_J_per_m2": 3.45, "work_to_part_by_PET_MAD_J_per_m2": 1.74, "given_back_as_sides_relax_J_per_m2": {"film": 0.32, "ceramic": 0.86}, "contact_angle_degrees": 0, "metal_surface_energy_J_per_m2": 0.43, "ceramic_surface_energy_mean_of_both_faces_J_per_m2": 5.57, "first_layer_above_highest_ceramic_atom_angstrom": 1.81, "first_layer_to_nearest_ceramic_atom": {"Sr–C": {"least_angstrom": 2.44, "mean_angstrom": 2.53, "film_atoms": 7, "film_atoms_near_the_least": 7, "near_means_within_angstrom": 0.35}}, "in_the_top_angstrom_of_a_cell_of_the_bare_face": "4 C", "area_angstrom2": 113.9, "film_principal_strains": [0.0539, -0.0306], "angle_as_laid_between_film_shortest_in_plane_bond_and_face_shortest_repeat_degrees": 28.6, "k_mesh": [4, 2, 1], "electron_barrier_with_HSE06_edges_eV": 4.04, "ceramic_HSE06_gap_on_its_mesh_eV": 5.34, "barrier_range_over_the_middle_atoms_eV": 0.58, "barrier_definition": "The bulk's HSE06 conduction edge, lined up on the electrostatic potential at the slab's middle atoms, less the slab's r²SCAN+rVV10 Fermi level. The range is the span of those atoms' line-ups. That span is between single sites of a thin, relaxed slab, and isn't the mean's error. In 173 test designs the innermost atoms alone moved the mean by at most about 0.25 eV.", "bulk_HSE06_and_r2SCAN_edges_seconds_on_16_CPUs": 7, "structure_relaxed_by_PET_MAD": {"cell_angstrom": [[0.0, 7.548, 0.0], [-15.096, -2.516, 0.0], [0.0, 0.0, 31.48]], "elements": ["C", "C", "C", "C", "C", "C", "C", "C", "C", "C", "C", "C", "C", "C", "C", "C", "C", "C", "C", "C", "C", "C", "C", "C", "C", "C", "C", "C", "C", "C", "C", "C", "C", "C", "C", "C", "C", "C", "C", "C", "C", "C", "C", "C", "C", "C", "C", "C", "C", "C", "C", "C", "C", "C", "C", "C", "C", "C", "C", "C", "C", "C", "C", "C", "C", "C", "C", "C", "C", "C", "C", "C", "C", "C", "C", "C", "C", "C", "C", "C", "C", "C", "C", "C", "C", "C", "C", "C", "C", "C", "C", "C", "C", "C", "C", "C", "C", "C", "C", "C", "C", "C", "C", "C", "C", "C", "C", "C", "C", "C", "C", "C", "C", "C", "C", "C", "C", "C", "C", "C", "C", "C", "C", "C", "C", "C", "C", "C", "C", "C", "C", "C", "C", "C", "C", "C", "C", "C", "C", "C", "C", "C", "C", "C", "C", "C", "C", "C", "C", "C", "C", "C", "C", "C", "C", "C", "C", "C", "C", "C", "C", "C", "C", "C", "C", "C", "C", "C", "C", "C", "C", "C", "C", "C", "C", "C", "C", "C", "C", "C", "Sr", "Sr", "Sr", "Sr", "Sr", "Sr", "Sr", "Sr", "Sr", "Sr", "Sr", "Sr", "Sr", "Sr", "Sr", "Sr", "Sr", "Sr", "Sr", "Sr", "Sr", "Sr", "Sr", "Sr", "Sr", "Sr", "Sr", "Sr"], "positions_angstrom": [[-9.376, 1.26, 5.5], [-9.376, 3.776, 5.5], [-9.376, -1.256, 5.5], [-4.344, 1.26, 5.5], [-4.344, 3.776, 5.5], [-4.344, 6.292, 5.5], [-14.408, -1.256, 5.5], [-14.408, 1.26, 5.5], [-14.408, 3.776, 5.5], [-5.72, 1.26, 5.5], [-5.72, 3.776, 5.5], [-5.72, 6.292, 5.5], [-0.688, 1.26, 5.5], [-0.688, 3.776, 5.5], [-0.688, 6.292, 5.5], [-10.751, -1.256, 5.5], [-10.751, 1.26, 5.5], [-10.751, 3.776, 5.5], [-8.898, 0.002, 6.179], [-8.898, 2.517, 6.179], [-8.898, 5.033, 6.179], [-3.866, 0.002, 6.179], [-3.866, 2.517, 6.179], [-3.866, 5.033, 6.179], [-13.93, 5.033, 6.179], [-13.93, 0.002, 6.179], [-13.93, 2.517, 6.179], [-6.198, 0.002, 6.179], [-6.198, 2.518, 6.179], [-6.198, 5.034, 6.179], [-1.166, 0.002, 6.179], [-1.166, 2.518, 6.179], [-1.166, 5.034, 6.179], [-11.23, 5.034, 6.179], [-11.23, 0.002, 6.179], [-11.23, 2.518, 6.179], [-10.064, 0.001, 7.237], [-10.064, 2.517, 7.237], [-10.064, 5.033, 7.237], [-5.032, 0.001, 7.237], [-5.032, 2.517, 7.237], [-5.032, 5.033, 7.237], [-0.0, 0.001, 7.237], [-0.0, 2.517, 7.237], [-0.0, 5.033, 7.237], [-7.548, 0.001, 6.983], [-7.548, 2.517, 6.983], [-7.548, 5.033, 6.983], [-2.516, 0.001, 6.983], [-2.516, 2.517, 6.983], [-2.516, 5.033, 6.983], [-12.58, 5.033, 6.983], [-12.58, 0.001, 6.983], [-12.58, 2.517, 6.983], [-7.548, 1.259, 7.928], [-7.548, 3.775, 7.928], [-7.548, -1.257, 7.928], [-2.516, 1.259, 7.928], [-2.516, 3.775, 7.928], [-2.516, 6.291, 7.928], [-12.58, -1.257, 7.928], [-12.58, 1.259, 7.928], [-12.58, 3.775, 7.928], [-10.064, 1.259, 8.072], [-10.064, 3.775, 8.072], [-10.064, -1.257, 8.072], [-5.032, 1.259, 8.072], [-5.032, 3.775, 8.072], [-5.032, 6.291, 8.072], [-0.0, 1.259, 8.072], [-0.0, 3.775, 8.072], [-0.0, 6.291, 8.072], [-8.806, 1.258, 8.896], [-8.806, 3.774, 8.896], [-8.806, -1.258, 8.896], [-3.774, 1.258, 8.896], [-3.774, 3.774, 8.896], [-3.774, 6.29, 8.896], [-13.838, -1.258, 8.896], [-13.838, 1.258, 8.896], [-13.838, 3.774, 8.896], [-6.29, 1.258, 8.896], [-6.29, 3.774, 8.896], [-6.29, 6.29, 8.896], [-1.258, 1.258, 8.896], [-1.258, 3.774, 8.896], [-1.258, 6.29, 8.896], [-11.322, -1.258, 8.896], [-11.322, 1.258, 8.896], [-11.322, 3.774, 8.896], [-8.783, 0.002, 9.783], [-8.783, 2.516, 9.782], [-8.784, 5.028, 9.785], [-3.751, 0.002, 9.786], [-3.751, 2.519, 9.786], [-3.752, 5.03, 9.787], [-13.814, 5.029, 9.786], [-13.816, 0.002, 9.787], [-13.815, 2.516, 9.785], [-6.313, 0.001, 9.785], [-6.314, 2.519, 9.785], [-6.314, 5.029, 9.784], [-1.282, -0.002, 9.787], [-1.283, 2.519, 9.787], [-1.283, 5.032, 9.786], [-11.345, 5.028, 9.785], [-11.346, 0.002, 9.783], [-11.346, 2.515, 9.783], [-10.064, 0.004, 10.612], [-10.064, 2.512, 10.611], [-10.064, 5.023, 10.615], [-5.031, 0.004, 10.616], [-5.033, 2.524, 10.618], [-5.033, 5.027, 10.619], [0.0, -0.006, 10.619], [-0.004, 2.521, 10.619], [-0.0, 5.035, 10.617], [-7.549, 0.0, 10.736], [-7.55, 2.518, 10.737], [-7.55, 5.029, 10.739], [-2.517, 0.001, 10.744], [-2.517, 2.519, 10.745], [-2.518, 5.033, 10.744], [-12.579, 5.028, 10.742], [-12.58, 0.001, 10.74], [-12.58, 2.517, 10.74], [-7.551, 1.259, 11.663], [-7.549, 3.773, 11.676], [-7.548, -1.258, 11.665], [-2.519, 1.262, 11.677], [-2.519, 3.777, 11.681], [-2.515, 6.292, 11.676], [-12.58, -1.259, 11.669], [-12.579, 1.258, 11.669], [-12.578, 3.773, 11.679], [-10.064, -1.256, 11.428], [-10.064, 1.269, 11.455], [-10.063, 3.748, 11.457], [-5.033, 6.282, 11.442], [-5.034, 1.278, 11.448], [-5.032, 3.773, 11.472], [-0.001, 6.279, 11.465], [-0.003, 1.254, 11.438], [-0.002, 3.792, 11.462], [-8.911, 1.271, 12.477], [-8.901, 3.747, 12.485], [-8.906, -1.256, 12.46], [-3.886, 1.278, 12.481], [-3.884, 3.777, 12.503], [-3.883, 6.283, 12.472], [-13.937, -1.262, 12.466], [-13.94, 1.278, 12.482], [-13.931, 3.762, 12.491], [-6.197, 1.277, 12.466], [-6.202, 3.774, 12.49], [-6.198, 6.28, 12.466], [-1.156, 1.255, 12.474], [-1.155, 3.793, 12.49], [-1.154, 6.28, 12.489], [-11.224, -1.255, 12.464], [-11.217, 1.272, 12.48], [-11.226, 3.748, 12.488], [-9.332, -0.013, 13.221], [-9.253, 2.504, 13.314], [-9.346, 5.033, 13.174], [-4.318, 0.009, 13.193], [-4.267, 2.516, 13.308], [-4.261, 5.045, 13.303], [-14.346, 5.043, 13.215], [-14.363, -0.005, 13.216], [-14.274, 2.509, 13.322], [-5.777, 0.0, 13.207], [-5.853, 2.505, 13.3], [-5.824, 5.048, 13.252], [-0.751, 0.004, 13.251], [-0.729, 2.506, 13.221], [-0.802, 5.045, 13.331], [-10.781, 5.034, 13.177], [-10.8, -0.014, 13.225], [-10.875, 2.502, 13.32], [-10.117, 11.379, 15.502], [-7.612, 8.333, 15.035], [-14.503, 3.929, 15.517], [-12.525, 8.397, 15.034], [-18.11, 4.568, 15.251], [-17.322, 8.532, 15.084], [-20.958, 8.989, 15.499], [-10.236, 6.788, 18.825], [-8.039, 10.33, 19.09], [-14.572, 7.041, 18.866], [-12.374, 10.62, 19.084], [-18.838, 7.344, 18.979], [-16.728, 10.908, 19.058], [-21.005, 3.896, 18.915], [-10.437, 9.208, 22.478], [-8.281, 5.255, 22.478], [-14.75, 9.568, 22.478], [-12.594, 5.614, 22.478], [-19.063, 9.927, 22.478], [-16.907, 5.974, 22.478], [-21.22, 6.333, 22.478], [-10.437, 11.724, 25.98], [-8.281, 7.771, 25.98], [-14.75, 4.536, 25.98], [-12.594, 8.13, 25.98], [-19.063, 4.895, 25.98], [-16.907, 8.49, 25.98], [-21.22, 8.849, 25.98]]}, "structure_relaxed_by_DFT": {"cell_angstrom": [[0.0, 7.548, 0.0], [-15.096, -2.516, 0.0], [0.0, 0.0, 31.48]], "elements": ["C", "C", "C", "C", "C", "C", "C", "C", "C", "C", "C", "C", "C", "C", "C", "C", "C", "C", "C", "C", "C", "C", "C", "C", "C", "C", "C", "C", "C", "C", "C", "C", "C", "C", "C", "C", "C", "C", "C", "C", "C", "C", "C", "C", "C", "C", "C", "C", "C", "C", "C", "C", "C", "C", "C", "C", "C", "C", "C", "C", "C", "C", "C", "C", "C", "C", "C", "C", "C", "C", "C", "C", "C", "C", "C", "C", "C", "C", "C", "C", "C", "C", "C", "C", "C", "C", "C", "C", "C", "C", "C", "C", "C", "C", "C", "C", "C", "C", "C", "C", "C", "C", "C", "C", "C", "C", "C", "C", "C", "C", "C", "C", "C", "C", "C", "C", "C", "C", "C", "C", "C", "C", "C", "C", "C", "C", "C", "C", "C", "C", "C", "C", "C", "C", "C", "C", "C", "C", "C", "C", "C", "C", "C", "C", "C", "C", "C", "C", "C", "C", "C", "C", "C", "C", "C", "C", "C", "C", "C", "C", "C", "C", "C", "C", "C", "C", "C", "C", "C", "C", "C", "C", "C", "C", "C", "C", "C", "C", "C", "C", "Sr", "Sr", "Sr", "Sr", "Sr", "Sr", "Sr", "Sr", "Sr", "Sr", "Sr", "Sr", "Sr", "Sr", "Sr", "Sr", "Sr", "Sr", "Sr", "Sr", "Sr", "Sr", "Sr", "Sr", "Sr", "Sr", "Sr", "Sr"], "positions_angstrom": [[-9.376, 1.26, 5.5], [-9.376, 3.776, 5.5], [-9.376, -1.256, 5.5], [-4.344, 1.26, 5.5], [-4.344, 3.776, 5.5], [-4.344, 6.292, 5.5], [-14.408, -1.256, 5.5], [-14.408, 1.26, 5.5], [-14.408, 3.776, 5.5], [-5.72, 1.26, 5.5], [-5.72, 3.776, 5.5], [-5.72, 6.292, 5.5], [-0.688, 1.26, 5.5], [-0.688, 3.776, 5.5], [-0.688, 6.292, 5.5], [-10.751, -1.256, 5.5], [-10.751, 1.26, 5.5], [-10.751, 3.776, 5.5], [-8.898, 0.002, 6.179], [-8.898, 2.517, 6.179], [-8.898, 5.033, 6.179], [-3.866, 0.002, 6.179], [-3.866, 2.517, 6.179], [-3.866, 5.033, 6.179], [-13.93, 5.033, 6.179], [-13.93, 0.002, 6.179], [-13.93, 2.517, 6.179], [-6.198, 0.002, 6.179], [-6.198, 2.518, 6.179], [-6.198, 5.034, 6.179], [-1.166, 0.002, 6.179], [-1.166, 2.518, 6.179], [-1.166, 5.034, 6.179], [-11.23, 5.034, 6.179], [-11.23, 0.002, 6.179], [-11.23, 2.518, 6.179], [-10.064, 0.001, 7.237], [-10.064, 2.517, 7.237], [-10.064, 5.033, 7.237], [-5.032, 0.001, 7.237], [-5.032, 2.517, 7.237], [-5.032, 5.033, 7.237], [-0.0, 0.001, 7.237], [-0.0, 2.517, 7.237], [-0.0, 5.033, 7.237], [-7.548, 0.001, 6.983], [-7.548, 2.517, 6.983], [-7.548, 5.033, 6.983], [-2.516, 0.001, 6.983], [-2.516, 2.517, 6.983], [-2.516, 5.033, 6.983], [-12.58, 5.033, 6.983], [-12.58, 0.001, 6.983], [-12.58, 2.517, 6.983], [-7.548, 1.259, 7.928], [-7.548, 3.775, 7.928], [-7.548, -1.257, 7.928], [-2.516, 1.259, 7.928], [-2.516, 3.775, 7.928], [-2.516, 6.291, 7.928], [-12.58, -1.257, 7.928], [-12.58, 1.259, 7.928], [-12.58, 3.775, 7.928], [-10.064, 1.259, 8.072], [-10.064, 3.775, 8.072], [-10.064, -1.257, 8.072], [-5.032, 1.259, 8.072], [-5.032, 3.775, 8.072], [-5.032, 6.291, 8.072], [-0.0, 1.259, 8.072], [-0.0, 3.775, 8.072], [-0.0, 6.291, 8.072], [-8.806, 1.258, 8.896], [-8.806, 3.774, 8.896], [-8.806, -1.258, 8.896], [-3.774, 1.258, 8.896], [-3.774, 3.774, 8.896], [-3.774, 6.29, 8.896], [-13.838, -1.258, 8.896], [-13.838, 1.258, 8.896], [-13.838, 3.774, 8.896], [-6.29, 1.258, 8.896], [-6.29, 3.774, 8.896], [-6.29, 6.29, 8.896], [-1.258, 1.258, 8.896], [-1.258, 3.774, 8.896], [-1.258, 6.29, 8.896], [-11.322, -1.258, 8.896], [-11.322, 1.258, 8.896], [-11.322, 3.774, 8.896], [-8.779, 0.003, 9.78], [-8.78, 2.516, 9.782], [-8.78, 5.028, 9.782], [-3.748, 0.001, 9.785], [-3.748, 2.519, 9.787], [-3.748, 5.029, 9.785], [-13.813, 5.029, 9.784], [-13.813, 0.002, 9.785], [-13.813, 2.518, 9.786], [-6.314, 0.001, 9.784], [-6.314, 2.519, 9.786], [-6.314, 5.028, 9.785], [-1.284, -0.002, 9.785], [-1.284, 2.518, 9.786], [-1.284, 5.033, 9.786], [-11.348, 5.028, 9.783], [-11.348, 0.003, 9.781], [-11.348, 2.516, 9.783], [-10.064, 0.007, 10.606], [-10.063, 2.514, 10.611], [-10.063, 5.022, 10.611], [-5.031, 0.002, 10.616], [-5.031, 2.526, 10.618], [-5.031, 5.022, 10.616], [0.001, -0.007, 10.614], [-0.001, 2.52, 10.617], [0.0, 5.04, 10.617], [-7.548, 0.001, 10.738], [-7.549, 2.519, 10.741], [-7.55, 5.027, 10.74], [-2.516, 0.001, 10.745], [-2.516, 2.519, 10.747], [-2.516, 5.032, 10.744], [-12.578, 5.028, 10.741], [-12.579, 0.002, 10.739], [-12.578, 2.518, 10.742], [-7.55, 1.26, 11.668], [-7.547, 3.772, 11.68], [-7.548, -1.26, 11.666], [-2.515, 1.26, 11.681], [-2.521, 3.777, 11.682], [-2.512, 6.29, 11.676], [-12.579, -1.259, 11.667], [-12.578, 1.26, 11.672], [-12.579, 3.771, 11.681], [-10.063, -1.255, 11.422], [-10.063, 1.27, 11.458], [-10.063, 3.751, 11.462], [-5.034, 6.272, 11.442], [-5.03, 1.28, 11.45], [-5.027, 3.773, 11.484], [-0.005, 6.287, 11.475], [-0.004, 1.246, 11.44], [-0.0, 3.796, 11.457], [-8.902, 1.274, 12.48], [-8.888, 3.75, 12.497], [-8.893, -1.259, 12.462], [-3.867, 1.284, 12.492], [-3.872, 3.775, 12.502], [-3.869, 6.266, 12.472], [-13.921, -1.273, 12.467], [-13.933, 1.282, 12.477], [-13.919, 3.77, 12.491], [-6.199, 1.284, 12.47], [-6.209, 3.772, 12.494], [-6.204, 6.27, 12.465], [-1.164, 1.243, 12.481], [-1.163, 3.802, 12.485], [-1.158, 6.291, 12.491], [-11.232, -1.258, 12.462], [-11.223, 1.274, 12.481], [-11.236, 3.75, 12.497], [-9.334, -0.013, 13.196], [-9.236, 2.502, 13.33], [-9.347, 5.038, 13.148], [-4.339, 0.007, 13.121], [-4.226, 2.518, 13.347], [-4.22, 5.035, 13.331], [-14.305, 5.044, 13.22], [-14.368, -0.009, 13.17], [-14.279, 2.515, 13.312], [-5.761, -0.008, 13.158], [-5.852, 2.509, 13.298], [-5.85, 5.046, 13.254], [-0.789, 0.006, 13.313], [-0.705, 2.506, 13.149], [-0.814, 5.052, 13.335], [-10.778, 5.039, 13.147], [-10.792, -0.013, 13.196], [-10.885, 2.503, 13.33], [-10.045, 11.332, 15.455], [-7.553, 8.361, 14.896], [-14.406, 3.993, 15.433], [-12.551, 8.412, 14.892], [-17.93, 4.38, 14.983], [-17.292, 8.446, 14.995], [-20.81, 8.95, 15.419], [-10.252, 6.758, 18.748], [-8.052, 10.301, 19.062], [-14.602, 7.055, 18.769], [-12.386, 10.627, 19.057], [-18.881, 7.37, 18.934], [-16.742, 10.934, 18.988], [-21.029, 3.853, 18.89], [-10.456, 9.186, 22.437], [-8.3, 5.232, 22.437], [-14.769, 9.546, 22.437], [-12.613, 5.592, 22.437], [-19.082, 9.905, 22.437], [-16.926, 5.951, 22.437], [-21.239, 6.311, 22.437], [-10.456, 11.702, 25.939], [-8.3, 7.748, 25.939], [-14.769, 4.514, 25.939], [-12.613, 8.108, 25.939], [-19.082, 4.873, 25.939], [-16.926, 8.467, 25.939], [-21.239, 8.827, 25.939]]}, "work_of_adhesion_is_capped": "The calculated work to part is larger than the metal's own work of cohesion, so the work of adhesion is the latter. The work to part is the interface's, and a margin of under about 0.1 J/m² doesn't settle which would break first.", "notes_on_the_results": {"warnings": ["The first layer's atoms have moved sideways against one another by 0.6 Å in rms, so that layer has turned or rearranged under the rest of the film, and the results are for that structure. In PET-MAD this placing takes 1.74 J/m² to part, against a median of 1.73 for all 16."]}, "run_times": ["search of a film's placings with PET-MAD (208 atoms): 426 s on 16 vCPUs (AMD EPYC).", "r²SCAN+rVV10 relaxation of a slab, 5 runs (28 to 208 atoms): 51 to 823 s each on 16 vCPUs (AMD EPYC, Intel Xeon).", "r²SCAN+rVV10 levels of a slab (208 atoms): 136 s on 16 vCPUs (Intel Xeon)."]}